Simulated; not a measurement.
{"formula": "HgPtCl5", "space_group": "C2/c", "property": "plasma frequency and Fermi velocity", "method": {"name": "r²SCAN+rVV10", "program": "The DFT code and BoltzTraP2 26.3.1", "known_error": "In our tests on 28 metals, its plasma frequencies missed the measured ones by 13% in the median and were mostly too high, most of all in the magnets Fe and FeSn, at 1.7 and 2.6 times the measured."}, "caution": "Some of these results are doubtful; see the notes after them.", "structure": {"cell": {"a": 12.157, "b": 6.195, "c": 9.712, "beta": 111.47}, "sites": [["Hg", "4e", 0, 0.446, 0.25], ["Pt", "4a", 0, 0, 0], ["Cl", "4e", 0, 0.8613, 0.25], ["Cl", "8f", 0.117, 0.2946, 0.4999], ["Cl", "8f", 0.1644, 0.1999, 0.1418]], "relaxed_in": "r²SCAN+rVV10", "starting_structure": "a calculated one from the Alexandria database"}, "values": {"plasma_frequency_eV": null, "rms_fermi_velocity_1e5_m_per_s": null, "resistivity_times_mean_free_path_1e-16_ohm_m2": null}, "ground_state": {"method": "r²SCAN+rVV10", "program": "dft", "energy_above_hull_meV_per_atom": 87, "magnetic_order": "none"}, "notes_on_the_results": {"notes": ["The sums over the Fermi surface are at 300 K, without spin–orbit coupling. The plasma frequency is Drude's, unscreened. All electrons are taken to have one mean free path λ, which isn't calculated. Correlations that make electrons heavier are left out. The figures below failed a check, so they are only a guide, and aren't given as values.", "The plasma frequency is 3.58 eV along c, 0.19 along b and 0.09 normal to the bc plane, with a root mean square of 2.07. The root-mean-square velocity is 6.61 × 10⁵ m/s. On their own k-mesh, these sums have 0.091 states per eV and atom at the Fermi level.", "The resistivity times λ is 28.0 × 10⁻¹⁶ Ω m² along c, 5700 along b and 25000 normal to the bc plane, with a harmonic mean of 83.4. A product of over 999 isn't given as a value, since it is only rough, and the k-mesh's noise can make it far too low.", "These figures aren't settled: between the two densest k-meshes that were used, the lowest, the middle and the highest plasma frequency differ by 0.56, 0.04 and 0.76 eV, and their root mean square by 19%.", "A check of the slopes at some points suggests that the interpolation makes the plasma frequency about 5% too low.", "The remaining notes are on the crystal's structure and ground state.", "The crystal's relaxation moved far from the starting structure.", "The ground state's bands, in r²SCAN+rVV10, touch or overlap only slightly, and that functional can close a real gap."]}, "run_times": {"this_property": ["r²SCAN+rVV10 single point with band energies, 23 runs (14 atoms, 160 k-points): from 17 s (bands at 320 k-points) to 2.5 min (bands at 1,230 k-points) on 16 vCPUs, summing to 23 min.", "BoltzTraP2, band interpolation and Boltzmann transport, 4 runs (14 atoms, 2 bands): from 2 s (69 irreducible k-points) to 6 s (1,357 irreducible k-points) on 4 vCPUs (Intel Xeon), summing to 12 s.", "BoltzTraP2, band interpolation and Boltzmann transport, 2 runs (14 atoms, 2 bands): 30 s (3,958 irreducible k-points) and 7.4 min (12,302 irreducible k-points) on 32 vCPUs.", "Together these used 10 vCPU-hours."]}}